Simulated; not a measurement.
{"material": "amorphous Ni₆₅Ti₃₅", "nominal_atomic_percent": {"Ni": 65.0, "Ti": 35.0}, "how_its_cells_were_made": "The learned potential PET-MAD-S 1.6 cooled 6 melts of about 100 atoms (starting temperature 1600 to 1800 K) at 13 to 41 K/ps, with its pressure corrected to DFT's, to 45% of their starting temperature, and then to 300 K in a few ps. VASP, in r²SCAN at one k-point, without spin, then relaxed each glass's atoms and volume at 0 K. So fast a quench leaves more disorder than a real glass has, and the composition may really crystallise or unmix.", "cell": "Number 1 of 5. One cell's values scatter about the glass's.", "atoms_in_the_cell": {"Ni": 65, "Ti": 35}, "structure": {"method": "A learned potential's quench, relaxed in r²SCAN by VASP.", "cubic_cell_side_angstrom": 10.757, "positions_angstrom": {"Ni": [[8.68, 8.39, 7.15], [4.64, 9.68, 7.47], [7.6, 6.28, 5.95], [5.7, 4.81, 2.83], [9.45, 6.32, 9.68], [0.22, 9.51, 9.99], [6.4, 2.05, 6.1], [8.44, 2.6, 4.28], [6.96, 2.42, 10.17], [8.25, 1.96, 8.09], [0.89, 9.79, 1.78], [4.27, 2.69, 2.43], [1.06, 5.49, 1.59], [10.06, 4.6, 4.95], [7.71, 4.63, 10.06], [7.73, 3.68, 1.72], [10.6, 3.13, 6.77], [3.14, 5.86, 5.87], [6.32, 7.96, 10.67], [0.87, 5.28, 9.53], [3.97, 2.17, 4.92], [0.09, 9.78, 6.77], [5.47, 8.89, 3.69], [4.98, 10.01, 9.83], [2.37, 7.97, 7.53], [3.68, 1.33, 7.26], [2.54, 9.92, 5.97], [6.74, 9.08, 8.53], [6.52, 3.89, 8.07], [9.46, 10.44, 0.81], [1.94, 3.62, 5.66], [2.62, 9.57, 10.73], [7.07, 0.22, 4.23], [6.09, 4.41, 5.42], [3.2, 2.94, 0.39], [0.45, 1.41, 2.06], [3.44, 1.07, 9.72], [0.96, 0.97, 10.49], [8.87, 9.51, 4.98], [9.79, 6.19, 2.8], [3.34, 6.84, 3.63], [8.62, 8.51, 10.29], [10.72, 1.24, 8.29], [7.16, 10.63, 6.75], [4.46, 3.23, 9.19], [9.48, 5.82, 7.28], [4.94, 0.37, 2.88], [9.74, 4.71, 0.59], [4.67, 9.28, 1.27], [7.27, 10.66, 10.41], [1.03, 7.69, 3.02], [5.38, 6.24, 7.09], [2.39, 0.64, 3.89], [7.63, 7.57, 3.57], [0.13, 2.03, 4.43], [1.84, 7.5, 9.77], [9.52, 8.68, 2.68], [1.46, 7.74, 5.41], [5.57, 6.55, 4.54], [3.22, 5.72, 8.25], [3.89, 4.43, 4.28], [2.73, 7.45, 1.27], [5.38, 5.62, 9.54], [3.35, 4.95, 2.01], [7.44, 1.22, 1.81]], "Ti": [[4.22, 3.8, 6.83], [5.86, 1.16, 8.41], [7.85, 5.18, 3.77], [0.98, 3.34, 0.47], [7.89, 6.39, 1.02], [8.96, 10.39, 8.69], [9.83, 7.25, 5.06], [5.34, 1.13, 0.59], [9.23, 1.91, 0.16], [0.54, 9.79, 4.33], [10.05, 3.62, 2.68], [6.65, 8.48, 5.85], [7.19, 9.39, 1.87], [9.22, 0.93, 6.04], [1.98, 2.92, 8.64], [4.24, 7.83, 9.33], [6.2, 2.5, 3.63], [3.03, 5.4, 10.55], [7.37, 6.71, 8.58], [3.12, 9.15, 3.15], [5.52, 4.07, 0.59], [1.06, 5.47, 7.03], [1.35, 5.54, 4.05], [10.73, 7.57, 0.74], [8.2, 3.81, 6.43], [9.78, 3.83, 8.94], [2.1, 10.26, 8.48], [9.27, 0.48, 3.11], [10.67, 7.86, 8.31], [1.48, 1.31, 6.23], [4.01, 8.0, 5.8], [5.1, 6.98, 1.85], [2.76, 0.7, 1.42], [2.11, 2.99, 3.2], [4.81, 0.03, 5.31]]}}, "density": {"method": "The volume that VASP's r²SCAN gave after the learned potential's quench.", "known_error": "Against 31 measured amorphous metals it was 3% high on average, and its root-mean-square error in a change was 9%.", "g_per_cm3": 7.32}, "resistivity": {"method": "Calculated by the Kubo–Greenwood formula, in r²SCAN without spin, by our plane-wave PAW DFT code, at 500 eV on a shifted 3×3×3 mesh. The formula's delta function is broadened to a half-width of 0.1 eV at 1/e of its height. The conductivity is averaged over the axes. The structure is VASP's relaxed one, with no thermal motion, so the temperature enters only by the Fermi function. Spin–orbit coupling, localisation beyond the cell, and a real sample's impurities, voids and surfaces are left out.", "known_error": "It narrowly missed our bar on 93 measured amorphous metals with under 40% of Mn, Fe and Co. It was about 10% low on average, and the root-mean-square error of the logarithm was 26% (32% among films), against 53% for one constant. By a split made afterwards, the 71 that are based on transition metals give 21% against 28%, with 83% of clearly different pairs in the right order, where our bar is 85%. All ten that measure over 300 µΩ cm came out at 0.4 to 0.7 of that. Only one of the 93 held nitrogen, and none was a boride or phosphide of an early transition metal.", "at_300_k_microohm_cm": 208.0, "at_other_broadenings_microohm_cm": {"0.05 eV": 205.0, "0.2 eV": 193.0, "0.4 eV": 184.0}, "notes_on_the_results": {"cautions": ["The ten checked alloys that were calculated at over 200 µΩ cm came out at 0.5 to 1.4 of their measured values, and mostly too low."]}}, "density_of_states": {"method": "Our sums over the same levels, in r²SCAN without spin, by our plane-wave PAW DFT code, each broadened by exp(−x²/s²) with s = 0.15 eV, and counting both spins.", "known_error": "It wasn't checked against measurements. A measured Sommerfeld coefficient is larger than the bare one, by the electrons' coupling to vibrations and spins.", "at_the_fermi_level_per_ev_and_atom": 0.73}, "run_times": ["r²SCAN ground state and Kubo–Greenwood sums in our DFT code (100 atoms): 257 s on 16 vCPUs (AMD EPYC)."]}